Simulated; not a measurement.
{"formula": "Cu6Sn5", "space_group": "C2/c", "property": "relaxed structure and ground state", "method": {"name": "vdW-DF3-opt2", "program": "VASP 6.6.1", "in_general": "The crystal is relaxed with density functional theory in VASP, a plane-wave PAW code, using vdW-DF3-opt2, a nonlocal van der Waals functional, with spin. DFT starts from a learned potential's guess (PET-MAD or PET-OMat) where that lies near the starting structure, and from the starting structure too where the guess goes far. A few collinear magnetic orders are tried wherever a moment survives, and the relaxation keeps the starting symmetry unless such an order lowers it. All this is at 0 K, for perfectly ordered crystals, without zero-point energy, spin–orbit coupling or a Hubbard U. VASP gives the energies, forces and stresses, and our own optimiser moves the atoms and the cell, with the stress corrected for the finite cutoff."}, "structure": {"cell": {"a": 11.047, "b": 7.321, "c": 9.891, "beta": 98.68}, "sites": [["Cu", "4a", 0, 0, 0], ["Cu", "4e", 0, 0.1602, 0.25], ["Cu", "8f", 0.1016, 0.4721, 0.2037], ["Cu", "8f", 0.1933, 0.0053, 0.8902], ["Sn", "4e", 0, 0.7992, 0.25], ["Sn", "8f", 0.108, 0.3375, 0.4716], ["Sn", "8f", 0.2135, 0.1542, 0.1426]], "relaxed_in": "vdW-DF3-opt2", "starting_structure": "a measured one from the Crystallography Open Database", "before_relaxation": {"space_group": "C2/c", "cell": {"a": 11.036, "b": 7.288, "c": 9.841, "beta": 98.81}, "sites": [["Cu", "4a", 0, 0, 0], ["Cu", "4e", 0, 0.1667, 0.25], ["Cu", "8f", 0.1, 0.4862, 0.2], ["Cu", "8f", 0.1959, 0.0069, 0.8917], ["Sn", "4e", 0, 0.8057, 0.25], ["Sn", "8f", 0.1083, 0.3472, 0.4666], ["Sn", "8f", 0.2116, 0.1667, 0.1442]]}}, "values": {"volume_Å3_per_atom": 17.97, "density_g_per_cm3": 8.19, "formation_energy_eV_per_atom": -0.026, "band_gap_eV": 0.0, "magnetic_order": "none"}, "measured": ["Measured at an unlisted temperature: a = 11.036 Å, b = 7.288 Å, c = 9.841 Å and β = 98.81° (Larsson et al., Acta Crystallographica B, 1994; COD 2101211). The relaxed volume is 1.1% larger. In the measured cell, the relaxed fractional coordinates put every atom within 0.11 Å of its measured place."], "notes_on_the_results": {"notes": ["Relaxed Cu₆Sn₅: space group C2/c, 22 atoms in the primitive cell, 17.97 Å³ per atom, 8.19 g/cm³", "Neighbours: Cu1 has 4 Cu (2 at 2.54 and 2 at 2.74 Å) and 6 Sn (2 at 2.78, 2 at 2.80 and 2 at 2.88 Å). Cu2 has 6 Cu (2 at 2.61, 2 at 2.66 and 2 at 2.74 Å) and 5 Sn (1 at 2.64, 2 at 2.67 and 2 at 2.73 Å). Cu3 and Cu4 have 3 Cu at 2.54 to 2.66 Å and 6 Sn at 2.70 to 2.85 Å. Sn1 has 7 Cu at 2.64 to 2.88 Å and 4 Sn (2 at 3.32 and 2 at 3.36 Å). Sn2 has 7 Cu at 2.67 to 2.85 Å and 3 Sn (1 at 3.32, 1 at 3.35 and 1 at 3.36 Å). Sn3 has 7 Cu at 2.70 to 2.80 Å and 3 Sn (1 at 3.35 and 2 at 3.36 Å).", "Formation energy: −0.026 eV per atom, from fcc Cu (space group Fm-3m) and white Sn (space group I4_1/amd; vdW-DF3-opt2 puts this form 13 meV per atom lower than grey Sn).", "Magnetism: no moments. No lower state came from starting with parallel spins.", "Band gap (vdW-DF3-opt2): none, so it is a metal. The density of states at the Fermi level, averaged over about 0.1 eV, is 0.35 per eV per atom."]}, "run_times": {"this_calculation": ["The learned potential PET-MAD, first guess at the structure, which DFT may not use (22 atoms): 21 s on 4 vCPUs (Intel Xeon).", "VASP, vdW-DF3-opt2 single point, 4 runs (22 atoms): from 2.8 min (16 k-points, spin-polarised, light settings) to 6.2 min (120 k-points) on 32 vCPUs, summing to 19 min.", "The learned potential PET-OMat, finite-difference Hessian to precondition DFT's relaxation, 2 runs (22 atoms): 10 to 11 s each on 4 vCPUs (AMD EPYC).", "VASP, vdW-DF3-opt2 relaxation, 2 runs (22 atoms): 12 min (48 k-points, 4 steps) and 14 min (120 k-points, 3 steps) on 32 vCPUs.", "VASP, vdW-DF3-opt2 single point with band energies (22 atoms, 120 k-points, bands at 103 k-points): 13 min on 32 vCPUs (Intel Xeon).", "Together these used 32 vCPU-hours."]}}